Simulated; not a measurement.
{"series": "Water molecules in amorphous In–Ga–Zn oxides with In:Zn = 1:1", "what_changes": "Ga's share of the cations, and the rate of cooling where the members' names differ in it", "about": "These values are gathered from the members' own records, and the series may have further members that aren't given here. A pair of members is compared in the methods that have both. The methods disagree on it if two put it in opposite orders, each by more than any stated margin, and it's otherwise too close to tell if one is within that margin. Signs are counted likewise. A percentage is null where the mean size is within the margin. Agreement between methods doesn't show that they're right.", "quantities": [{"quantity": "the mean over sites of the formation energy at charge 0, as two hydroxyls, in eV", "methods_and_checks": ["Plane-wave PAW DFT in our DFT code, in periodic amorphous cells of about 72 metal atoms that a learned potential quenched and r²SCAN relaxed. r²SCAN found the structures, and the hybrids are single points there. DD-PBE0 has 1/ε∞ of exact exchange, and HISS is a double range-separated hybrid. Each site is an O that was chosen beside its cell's widest void. \"HSE06, relaxed\" is no single point, but has each structure converged again in HSE06. At each charge DFT relaxed starting structures about the site. Where a first round of those gave a form of the wanted sort, with an even number of electrons, a learned potential proposed more. The lowest form of that sort was taken, which needn't be the lowest in the cell. Where hops were searched, it then settled, step by step, into any lower minimum that it reaches with its charge kept, either over less than 0.2 eV or, if that minimum is no hop away, by a way no higher than its lowest hop. The film wasn't annealed about it. Only the neutral molecule was searched, whole or split into two hydroxyls. For those, each H in turn was also tried on every O within 6 Å of the chosen one, so they needn't be neighbours. The first starts lay within about 3.5 Å of the chosen O, and were followed wherever they relaxed to. No dispersion correction was added, which would lower a molecule's energy in the film. Its turning and rattling are treated as harmonic vibrations, which is crude in a wide void. A formation energy counts from the free molecule at rest. A site that has no such form, as one that traps nothing, has no value. Two sites that lead to one form count once. The methods share their sites, so they can agree on a difference that is only the sites' scatter. At 30 sites of ten such defects in three compositions, r²SCAN's search was repeated with up to twice the starts and other random shakes. Of their 55 forms, 51 kept their energy within 0.05 eV. The other four differed by 0.3 to 0.5 eV (20 to 35% of r²SCAN's mean gap), two each way, so a search can miss a lower form. In cells four times as large, relaxed again in r²SCAN at the lower cutoff and with no new search, 55 formation energies moved by 0.13 eV, and 39 levels by 0.12 (root mean squares; both about 9% of that gap). Those of charged added O, of two holes and of two trapped electrons moved by up to 0.5. At the same structures, 16 r²SCAN levels differed in VASP by 0.04 eV, and 47 formation energies by 0.08 (root mean squares; 3 and 6% of that gap). No energy or level of this defect in an amorphous film was compared with a measurement, so those and their trends with composition are unchecked. In crystals, the enthalpies of making Zn(OH)₂, GaOOH and In(OH)₃ from their metals' oxides and water vapour were compared with measured ones, at 298 K and with r²SCAN's harmonic modes. HSE06's were 20% off (0.14 eV for each H₂O; a root mean square), within our bar of 0.2 eV, DD-PBE0's 19%, HISS's 18% and r²SCAN's 6%. HSE06's changes between metals were off by 97% of the measured changes (0.2 eV), which misses our bar of 50%, mostly as it binds GaOOH's water too weakly. The other hybrids' were about as far off, and r²SCAN's by 25%."], "members": [{"member": "In:Ga:Zn = 1:0:1, cooled at 10 K/ps", "note": "Over 7 of 7 sites, with a standard error of about 0.13.", "r²SCAN": -1.19, "HSE06": -0.89, "DD-PBE0": -0.91, "HISS": -1.1, "HSE06, relaxed": -0.88}, {"member": "In:Ga:Zn = 2:1:2, cooled at 10 K/ps", "note": "Over 7 of 7 sites, with a standard error of about 0.13.", "r²SCAN": -1.03, "HSE06": -0.75, "DD-PBE0": -0.79, "HISS": -0.93, "HSE06, relaxed": -0.75}, {"member": "In:Ga:Zn = 1:1:1, cooled at 10 K/ps", "note": "Over 8 of 8 sites, with a standard error of about 0.11.", "r²SCAN": -1.14, "HSE06": -0.83, "DD-PBE0": -0.87, "HISS": -0.98, "HSE06, relaxed": -0.83}, {"member": "In:Ga:Zn = 1:2:1, cooled at 10 K/ps", "note": "Over 8 of 8 sites, with a standard error of about 0.12.", "r²SCAN": -1.33, "HSE06": -0.98, "DD-PBE0": -1.01, "HISS": -1.05, "HSE06, relaxed": -0.99}, {"member": "In:Ga:Zn = 1:4:1, cooled at 10 K/ps", "note": "Over 8 of 8 sites, with a standard error of about 0.13.", "r²SCAN": -0.78, "HSE06": -0.47, "DD-PBE0": -0.51, "HISS": -0.58, "HSE06, relaxed": -0.47}], "agreement": {"margin": 0.18, "all methods": {"on_each_member's_sign": {"agree": 5, "disagree": 0}, "on_each_pair's_order": {"agree": 4, "disagree": 0, "too_close_to_tell": 6}}, "HSE06 against r²SCAN": {"on_each_member's_sign": {"agree": 5, "disagree": 0}, "on_each_pair's_order": {"agree": 5, "disagree": 0, "too_close_to_tell": 5}, "mean_difference": 0.31, "mean_absolute_difference_as_percent_of_the_mean_size": 28.3, "mean_absolute_difference_in_changes_between_members_as_percent_of_their_mean_size": 11.9}, "DD-PBE0 against r²SCAN": {"on_each_member's_sign": {"agree": 5, "disagree": 0}, "on_each_pair's_order": {"agree": 5, "disagree": 0, "too_close_to_tell": 5}, "mean_difference": 0.276, "mean_absolute_difference_as_percent_of_the_mean_size": 25.2, "mean_absolute_difference_in_changes_between_members_as_percent_of_their_mean_size": 13.5}, "HISS against r²SCAN": {"on_each_member's_sign": {"agree": 5, "disagree": 0}, "on_each_pair's_order": {"agree": 4, "disagree": 0, "too_close_to_tell": 6}, "mean_difference": 0.166, "mean_absolute_difference_as_percent_of_the_mean_size": 15.2, "mean_absolute_difference_in_changes_between_members_as_percent_of_their_mean_size": 38.1}, "HSE06, relaxed against r²SCAN": {"on_each_member's_sign": {"agree": 5, "disagree": 0}, "on_each_pair's_order": {"agree": 5, "disagree": 0, "too_close_to_tell": 5}, "mean_difference": 0.31, "mean_absolute_difference_as_percent_of_the_mean_size": 28.3, "mean_absolute_difference_in_changes_between_members_as_percent_of_their_mean_size": 9.5}}}, {"quantity": "the mean over sites of the formation energy at charge 0, as a whole molecule, in eV", "methods_and_checks": ["Plane-wave PAW DFT in our DFT code, in periodic amorphous cells of about 72 metal atoms that a learned potential quenched and r²SCAN relaxed. r²SCAN found the structures, and the hybrids are single points there. DD-PBE0 has 1/ε∞ of exact exchange, and HISS is a double range-separated hybrid. Each site is an O that was chosen beside its cell's widest void. \"HSE06, relaxed\" is no single point, but has each structure converged again in HSE06. At each charge DFT relaxed starting structures about the site. Where a first round of those gave a form of the wanted sort, with an even number of electrons, a learned potential proposed more. The lowest form of that sort was taken, which needn't be the lowest in the cell. Where hops were searched, it then settled, step by step, into any lower minimum that it reaches with its charge kept, either over less than 0.2 eV or, if that minimum is no hop away, by a way no higher than its lowest hop. The film wasn't annealed about it. Only the neutral molecule was searched, whole or split into two hydroxyls. For those, each H in turn was also tried on every O within 6 Å of the chosen one, so they needn't be neighbours. The first starts lay within about 3.5 Å of the chosen O, and were followed wherever they relaxed to. No dispersion correction was added, which would lower a molecule's energy in the film. Its turning and rattling are treated as harmonic vibrations, which is crude in a wide void. A formation energy counts from the free molecule at rest. A site that has no such form, as one that traps nothing, has no value. Two sites that lead to one form count once. The methods share their sites, so they can agree on a difference that is only the sites' scatter. At 30 sites of ten such defects in three compositions, r²SCAN's search was repeated with up to twice the starts and other random shakes. Of their 55 forms, 51 kept their energy within 0.05 eV. The other four differed by 0.3 to 0.5 eV (20 to 35% of r²SCAN's mean gap), two each way, so a search can miss a lower form. In cells four times as large, relaxed again in r²SCAN at the lower cutoff and with no new search, 55 formation energies moved by 0.13 eV, and 39 levels by 0.12 (root mean squares; both about 9% of that gap). Those of charged added O, of two holes and of two trapped electrons moved by up to 0.5. At the same structures, 16 r²SCAN levels differed in VASP by 0.04 eV, and 47 formation energies by 0.08 (root mean squares; 3 and 6% of that gap). No energy or level of this defect in an amorphous film was compared with a measurement, so those and their trends with composition are unchecked. In crystals, the enthalpies of making Zn(OH)₂, GaOOH and In(OH)₃ from their metals' oxides and water vapour were compared with measured ones, at 298 K and with r²SCAN's harmonic modes. HSE06's were 20% off (0.14 eV for each H₂O; a root mean square), within our bar of 0.2 eV, DD-PBE0's 19%, HISS's 18% and r²SCAN's 6%. HSE06's changes between metals were off by 97% of the measured changes (0.2 eV), which misses our bar of 50%, mostly as it binds GaOOH's water too weakly. The other hybrids' were about as far off, and r²SCAN's by 25%."], "members": [{"member": "In:Ga:Zn = 1:0:1, cooled at 10 K/ps", "note": "Over 7 of 7 sites, with a standard error of about 0.12.", "r²SCAN": -0.53, "HSE06": -0.22, "DD-PBE0": -0.24, "HISS": -0.35, "HSE06, relaxed": -0.22}, {"member": "In:Ga:Zn = 2:1:2, cooled at 10 K/ps", "note": "Over 7 of 7 sites, with a standard error of about 0.10.", "r²SCAN": -0.76, "HSE06": -0.48, "DD-PBE0": -0.51, "HISS": -0.62, "HSE06, relaxed": -0.48}, {"member": "In:Ga:Zn = 1:1:1, cooled at 10 K/ps", "note": "Over 8 of 8 sites, with a standard error of about 0.08.", "r²SCAN": -0.81, "HSE06": -0.49, "DD-PBE0": -0.52, "HISS": -0.58, "HSE06, relaxed": -0.49}, {"member": "In:Ga:Zn = 1:2:1, cooled at 10 K/ps", "note": "Over 8 of 8 sites, with a standard error of about 0.08.", "r²SCAN": -0.77, "HSE06": -0.43, "DD-PBE0": -0.46, "HISS": -0.52, "HSE06, relaxed": -0.43}, {"member": "In:Ga:Zn = 1:4:1, cooled at 10 K/ps", "note": "Over 8 of 8 sites, with a standard error of about 0.08.", "r²SCAN": -0.5, "HSE06": -0.17, "DD-PBE0": -0.2, "HISS": -0.24, "HSE06, relaxed": -0.17}], "agreement": {"margin": 0.17, "all methods": {"on_each_member's_sign": {"agree": 4, "disagree": 0, "too_close_to_tell": 1}, "on_each_pair's_order": {"agree": 5, "disagree": 0, "too_close_to_tell": 5}}, "HSE06 against r²SCAN": {"on_each_member's_sign": {"agree": 4, "disagree": 0, "too_close_to_tell": 1}, "on_each_pair's_order": {"agree": 6, "disagree": 0, "too_close_to_tell": 4}, "mean_difference": 0.316, "mean_absolute_difference_as_percent_of_the_mean_size": 46.9, "mean_absolute_difference_in_changes_between_members_as_percent_of_their_mean_size": 16.3}, "DD-PBE0 against r²SCAN": {"on_each_member's_sign": {"agree": 5, "disagree": 0}, "on_each_pair's_order": {"agree": 6, "disagree": 0, "too_close_to_tell": 4}, "mean_difference": 0.288, "mean_absolute_difference_as_percent_of_the_mean_size": 42.7, "mean_absolute_difference_in_changes_between_members_as_percent_of_their_mean_size": 15.1}, "HISS against r²SCAN": {"on_each_member's_sign": {"agree": 5, "disagree": 0}, "on_each_pair's_order": {"agree": 5, "disagree": 0, "too_close_to_tell": 5}, "mean_difference": 0.212, "mean_absolute_difference_as_percent_of_the_mean_size": 31.5, "mean_absolute_difference_in_changes_between_members_as_percent_of_their_mean_size": 36.0}, "HSE06, relaxed against r²SCAN": {"on_each_member's_sign": {"agree": 4, "disagree": 0, "too_close_to_tell": 1}, "on_each_pair's_order": {"agree": 6, "disagree": 0, "too_close_to_tell": 4}, "mean_difference": 0.316, "mean_absolute_difference_as_percent_of_the_mean_size": 46.9, "mean_absolute_difference_in_changes_between_members_as_percent_of_their_mean_size": 16.3}}}, {"quantity": "the mean over sites of the energy of the lowest two hydroxyls over the lowest whole molecule's, in eV", "methods_and_checks": ["Plane-wave PAW DFT in our DFT code, in periodic amorphous cells of about 72 metal atoms that a learned potential quenched and r²SCAN relaxed. r²SCAN found the structures, and the hybrids are single points there. DD-PBE0 has 1/ε∞ of exact exchange, and HISS is a double range-separated hybrid. Each site is an O that was chosen beside its cell's widest void. \"HSE06, relaxed\" is no single point, but has each structure converged again in HSE06. At each charge DFT relaxed starting structures about the site. Where a first round of those gave a form of the wanted sort, with an even number of electrons, a learned potential proposed more. The lowest form of that sort was taken, which needn't be the lowest in the cell. Where hops were searched, it then settled, step by step, into any lower minimum that it reaches with its charge kept, either over less than 0.2 eV or, if that minimum is no hop away, by a way no higher than its lowest hop. The film wasn't annealed about it. Only the neutral molecule was searched, whole or split into two hydroxyls. For those, each H in turn was also tried on every O within 6 Å of the chosen one, so they needn't be neighbours. The first starts lay within about 3.5 Å of the chosen O, and were followed wherever they relaxed to. No dispersion correction was added, which would lower a molecule's energy in the film. Its turning and rattling are treated as harmonic vibrations, which is crude in a wide void. A formation energy counts from the free molecule at rest. A site that has no such form, as one that traps nothing, has no value. Two sites that lead to one form count once. The methods share their sites, so they can agree on a difference that is only the sites' scatter. At 30 sites of ten such defects in three compositions, r²SCAN's search was repeated with up to twice the starts and other random shakes. Of their 55 forms, 51 kept their energy within 0.05 eV. The other four differed by 0.3 to 0.5 eV (20 to 35% of r²SCAN's mean gap), two each way, so a search can miss a lower form. In cells four times as large, relaxed again in r²SCAN at the lower cutoff and with no new search, 55 formation energies moved by 0.13 eV, and 39 levels by 0.12 (root mean squares; both about 9% of that gap). Those of charged added O, of two holes and of two trapped electrons moved by up to 0.5. At the same structures, 16 r²SCAN levels differed in VASP by 0.04 eV, and 47 formation energies by 0.08 (root mean squares; 3 and 6% of that gap). No energy or level of this defect in an amorphous film was compared with a measurement, so those and their trends with composition are unchecked. In crystals, the enthalpies of making Zn(OH)₂, GaOOH and In(OH)₃ from their metals' oxides and water vapour were compared with measured ones, at 298 K and with r²SCAN's harmonic modes. HSE06's were 20% off (0.14 eV for each H₂O; a root mean square), within our bar of 0.2 eV, DD-PBE0's 19%, HISS's 18% and r²SCAN's 6%. HSE06's changes between metals were off by 97% of the measured changes (0.2 eV), which misses our bar of 50%, mostly as it binds GaOOH's water too weakly. The other hybrids' were about as far off, and r²SCAN's by 25%."], "members": [{"member": "In:Ga:Zn = 1:0:1, cooled at 10 K/ps", "note": "Over 7 of 7 sites, with a standard error of about 0.18.", "r²SCAN": -0.65, "HSE06": -0.66, "DD-PBE0": -0.67, "HISS": -0.74, "HSE06, relaxed": -0.65}, {"member": "In:Ga:Zn = 2:1:2, cooled at 10 K/ps", "note": "Over 7 of 7 sites, with a standard error of about 0.10.", "r²SCAN": -0.28, "HSE06": -0.27, "DD-PBE0": -0.28, "HISS": -0.3, "HSE06, relaxed": -0.27}, {"member": "In:Ga:Zn = 1:1:1, cooled at 10 K/ps", "note": "Over 8 of 8 sites, with a standard error of about 0.07.", "r²SCAN": -0.33, "HSE06": -0.33, "DD-PBE0": -0.35, "HISS": -0.4, "HSE06, relaxed": -0.33}, {"member": "In:Ga:Zn = 1:2:1, cooled at 10 K/ps", "note": "Over 8 of 8 sites, with a standard error of about 0.10.", "r²SCAN": -0.56, "HSE06": -0.55, "DD-PBE0": -0.55, "HISS": -0.53, "HSE06, relaxed": -0.56}, {"member": "In:Ga:Zn = 1:4:1, cooled at 10 K/ps", "note": "Over 8 of 8 sites, with a standard error of about 0.13.", "r²SCAN": -0.27, "HSE06": -0.3, "DD-PBE0": -0.31, "HISS": -0.33, "HSE06, relaxed": -0.3}], "agreement": {"margin": 0.25, "all methods": {"on_each_member's_sign": {"agree": 5, "disagree": 0}, "on_each_pair's_order": {"agree": 3, "disagree": 0, "too_close_to_tell": 7}}, "HSE06 against r²SCAN": {"on_each_member's_sign": {"agree": 5, "disagree": 0}, "on_each_pair's_order": {"agree": 4, "disagree": 0, "too_close_to_tell": 6}, "mean_difference": -0.004, "mean_absolute_difference_as_percent_of_the_mean_size": 2.9, "mean_absolute_difference_in_changes_between_members_as_percent_of_their_mean_size": null}, "DD-PBE0 against r²SCAN": {"on_each_member's_sign": {"agree": 5, "disagree": 0}, "on_each_pair's_order": {"agree": 4, "disagree": 0, "too_close_to_tell": 6}, "mean_difference": -0.014, "mean_absolute_difference_as_percent_of_the_mean_size": 4.3, "mean_absolute_difference_in_changes_between_members_as_percent_of_their_mean_size": null}, "HISS against r²SCAN": {"on_each_member's_sign": {"agree": 5, "disagree": 0}, "on_each_pair's_order": {"agree": 3, "disagree": 0, "too_close_to_tell": 7}, "mean_difference": -0.042, "mean_absolute_difference_as_percent_of_the_mean_size": 12.9, "mean_absolute_difference_in_changes_between_members_as_percent_of_their_mean_size": null}, "HSE06, relaxed against r²SCAN": {"on_each_member's_sign": {"agree": 5, "disagree": 0}, "on_each_pair's_order": {"agree": 5, "disagree": 0, "too_close_to_tell": 5}, "mean_difference": -0.004, "mean_absolute_difference_as_percent_of_the_mean_size": 1.9, "mean_absolute_difference_in_changes_between_members_as_percent_of_their_mean_size": null}}}]}